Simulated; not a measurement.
{"subject": "Segregation of Mg to the coincidence interface of Ir(111) with Ta-terminated WC-type TaN(0001)", "series": ["Guests at the coincidence interface of Ir(111) with Ta-terminated WC-type TaN(0001), in which the guest changes", "Mg at the interfaces of Ir (fcc), in which the other material or the faces that meet changes"], "method": "Plane-wave PAW r²SCAN, at a cutoff of 570 eV, with no spin–orbit coupling, zero-point energy or entropy. The periodic cell has 187 sites and one guest for every 1.02 nm² of the interface, 10.9 Å from its images. Its size is fixed, and its second interface, whose atoms are held, is 13.4 Å away across the Ir. The learned potential PET-MAD proposed forms at the interface from 27 starts. r²SCAN relaxed 7 of those forms, mostly the likeliest to be lowest. The perfect crystal, in a cell of 108 sites, was searched likewise. The starts had the guest both on sites and in holes, and an atom that it replaces goes to the perfect crystal. A guest beside a vacancy wasn't tried, and a large one may lie lower there. Nor was it tried on the sites of the TaN or inside that, where it may lie lower. Relaxations ran to 0.015 eV/Å, looser than the program's default, on 4 k-points with a Gaussian smearing of 0.25 eV. Each energy is a single point on 25 k-points, at a smearing of 0.15 eV, with a search for lower electronic states, extrapolated to no smearing. In those the program solves a few k-points and interpolates to the rest, which isn't its default, and the search's trials take a coarser mesh. The other cells' meshes are about as dense. The other methods are such single points on r²SCAN's lowest structures, scaled to their own volume of Ir: PBEsol (480 eV, lengths × 0.9959) and RPBE (480 eV, lengths × 1.011). Neighbours are an element's atoms up to 1.25 times as far as its nearest. A segregation energy is a form's energy less that of the guest's lowest form in the perfect crystal, so a negative one means that the interface binds it. Whether the guest would dissolve or precipitate isn't tested.", "known_errors": "In our tests on 6 cases at interfaces, twice the area moved the lowest segregation energy by 0.04 eV on average (8% of the mean size, and at most 0.11 eV), and the change in the work of separation by 0.07 eV on average (8% of the mean size, and at most 0.18 eV). Harder searches on other potentials found a form over 0.05 eV lower, in the bulk or at the interface, in none of 20 random cases, and on the faces in 4 of 20. None of those tests had a compound wire or SiO2. ", "lab_check": "Too few measurements could be compared to pass or fail our segregation energies at interfaces. Against the only one, a loosely measured enthalpy at Al's interface with Al₂O₃, r²SCAN bound the guest too weakly, by 57% of the measured size.", "clean_interface": {"method": "r²SCAN", "surface_cells_of_wire_and_partner": [16, 13], "angle_between_their_shortest_lattice_vectors_deg": 13.9, "wire_strain_percent": 0, "partner_principal_strains_percent": [2.7, 2.7], "wire_thickness_A": 13.4, "partner_thickness_A": 10.9, "wire_atoms_in_a_full_layer": 16, "wire_atoms_added_at_the_interface": 0, "wires_outer_layers": [{"atoms": 16, "spacing_from_the_partners_first_layer_A": 2.27}], "pairs_across_the_interface": {"Ir-N": {"shortest_A": 3.61}, "Ir-Ta": {"shortest_A": 2.5, "within_3.73_A": {"pairs_per_nm2": 52.7, "mean_A": 3.01}}}, "work_of_separation_J_m2": 6.1, "work_of_parting_one_layer_within_the_wire_J_m2": 3.76, "found_by": "learned potentials' searches over translations and the number of the wire's atoms, with the lowest forms relaxed in r²SCAN. The orientation and termination were chosen, and the interface was kept sharp."}, "in_the_perfect_crystal": [{"form": "in place of Ir", "r²SCAN": {"site_without_the_guest": {"neighbours": "12 Ir at a mean 2.72 Å", "Voronoi_volume_A3": 14.2}, "guest_to_neighbours_A": {"Ir": [2.73, 2.73, 2.73, 2.73, 2.73, 2.73, 2.73, 2.73, 2.73, 2.73, 2.73, 2.73]}, "guest_Voronoi_volume_A3": 14.4, "largest_move_of_the_host_A": 0.02, "guest_Bader_charge_e": 1.64}}], "at_the_interface": [{"form": "in place of Ir, 3.4 Å from the plane", "such_places_per_nm2": 2.93, "r²SCAN": {"site_without_the_guest": {"neighbours": "12 Ir at a mean 2.73 Å", "Voronoi_volume_A3": 14.4}, "guest_to_neighbours_A": {"Ir": [2.68, 2.69, 2.73, 2.73, 2.74, 2.75, 2.75, 2.78, 2.79, 2.8, 2.81, 2.86]}, "guest_Voronoi_volume_A3": 14.8, "largest_move_of_the_host_A": 0.07, "guest_Bader_charge_e": 1.64, "segregation_energy_eV": -0.19}}, {"form": "in place of Ir, 3.4 Å from the plane", "such_places_per_nm2": 2.93, "r²SCAN": {"site_without_the_guest": {"neighbours": "12 Ir at a mean 2.74 Å", "Voronoi_volume_A3": 14.6}, "guest_to_neighbours_A": {"Ir": [2.73, 2.74, 2.75, 2.75, 2.75, 2.75, 2.8, 2.8, 2.81, 2.81, 2.82, 2.82]}, "guest_Voronoi_volume_A3": 15.1, "largest_move_of_the_host_A": 0.12, "guest_Bader_charge_e": 1.64, "segregation_energy_eV": -0.11}}, {"form": "in place of Ir, 3.4 Å from the plane", "such_places_per_nm2": 0.98, "r²SCAN": {"site_without_the_guest": {"neighbours": "12 Ir at a mean 2.73 Å", "Voronoi_volume_A3": 14.3}, "guest_to_neighbours_A": {"Ir": [2.72, 2.72, 2.72, 2.73, 2.73, 2.73, 2.76, 2.76, 2.77, 2.78, 2.78, 2.78]}, "guest_Voronoi_volume_A3": 14.7, "largest_move_of_the_host_A": 0.06, "guest_Bader_charge_e": 1.64, "segregation_energy_eV": -0.1}}, {"form": "in place of Ir, 3.4 Å from the plane", "such_places_per_nm2": 2.93, "r²SCAN": {"site_without_the_guest": {"neighbours": "12 Ir at a mean 2.73 Å", "Voronoi_volume_A3": 14.4}, "guest_to_neighbours_A": {"Ir": [2.71, 2.73, 2.73, 2.73, 2.73, 2.75, 2.76, 2.76, 2.78, 2.78, 2.8, 2.83]}, "guest_Voronoi_volume_A3": 14.8, "largest_move_of_the_host_A": 0.11, "guest_Bader_charge_e": 1.64, "segregation_energy_eV": -0.07}}, {"form": "in place of Ir, 3.5 Å from the plane (the tightest site)", "such_places_per_nm2": 2.93, "r²SCAN": {"site_without_the_guest": {"neighbours": "12 Ir at a mean 2.71 Å", "Voronoi_volume_A3": 14.1}, "guest_to_neighbours_A": {"Ir": [2.63, 2.66, 2.72, 2.72, 2.72, 2.73, 2.75, 2.75, 2.77, 2.77, 2.78, 2.78]}, "guest_Voronoi_volume_A3": 14.4, "largest_move_of_the_host_A": 0.08, "guest_Bader_charge_e": 1.64, "segregation_energy_eV": 0.01}}, {"form": "in place of Ir, 3.4 Å from the plane", "such_places_per_nm2": 2.93, "r²SCAN": {"site_without_the_guest": {"neighbours": "12 Ir at a mean 2.72 Å", "Voronoi_volume_A3": 14.3}, "guest_to_neighbours_A": {"Ir": [2.65, 2.72, 2.72, 2.72, 2.73, 2.73, 2.73, 2.75, 2.79, 2.8, 2.8, 2.9]}, "guest_Voronoi_volume_A3": 14.7, "largest_move_of_the_host_A": 0.13, "guest_Bader_charge_e": 1.64, "segregation_energy_eV": 0.02}}, {"form": "in place of Ir, 1.2 Å from the plane (the roomiest site)", "such_places_per_nm2": 2.93, "r²SCAN": {"site_without_the_guest": {"neighbours": "2 Ta at a mean 2.80 Å and 9 Ir at a mean 2.74 Å", "Voronoi_volume_A3": 15.0}, "guest_to_neighbours_A": {"Ir": [2.59, 2.64, 2.65, 2.69, 2.72, 2.73, 2.77, 2.8, 2.91], "Ta": [2.73, 3.2, 3.24]}, "guest_Voronoi_volume_A3": 15.2, "largest_move_of_the_host_A": 0.1, "guest_Bader_charge_e": 1.61, "segregation_energy_eV": 0.75}}], "lowest_form": {"segregation_energy_eV": {"r²SCAN": -0.19, "PBEsol": -0.2, "RPBE": -0.2}, "agreement": "The methods agree on the sign. In r²SCAN, PBEsol and RPBE the interface binds the guest. They span 0.01 eV, or 5% of the largest."}, "cohesion": {"method": "The cell is parted between its two materials by 13 Å of vacuum, with a dipole correction, and relaxed. The change in the work of separation is the guest's energy on the faces less that in its lowest form at the interface (Rice and Wang's measure), so a positive one strengthens it and a negative one embrittles it. This is ideal brittle parting, with no plasticity, and it matters only as far as the guest gathers there. r²SCAN relaxed 3 of the potential's forms on the faces. The two materials stay joined at the cell's second interface.", "lab_check": "This sort missed its lab check, of the sign of a guest's effect on adhesion. With the guest in the lowest form that counted on either face, r²SCAN (in some cases r²SCAN+rVV10) had the right sign in 12 of 13 cases where it lowers a measured adhesion, and in 6 of 11 where it raises one (3 of 11 before we found values on oxides' faces unsound, and stopped counting them). With the guest kept on the wire's face those were 9 of 13 and 9 of 11. Most of the measurements are loose, and a bare face can be far more reactive than a real one.", "doubts": ["Some of these results are doubtful; see the notes after them."], "with_the_guest_on_the_face_of_the_wire": {"form": "in place of Ir, 0.5 Å beyond the outermost plane of the face of Ir", "r²SCAN": {"site_without_the_guest": {"neighbours": "9 Ir at a mean 2.71 Å"}, "guest_off_that_site_A": 0.5, "guest_to_neighbours_A": {"Ir": [2.82, 2.82, 2.82, 2.82, 2.82, 2.82, 3.05, 3.05, 3.05]}, "largest_move_of_the_host_A": 0.06, "guest_Bader_charge_e": 1.6, "change_in_work_function_eV": -0.2, "segregation_energy_eV": -0.92}, "change_in_work_of_separation_eV_per_guest": {"r²SCAN": -0.73, "PBEsol": -0.83, "RPBE": -0.63}}, "with_the_guest_on_the_face_of_the_other_material": {"form": "added, 2.2 Å beyond the outermost plane of the face of TaN", "r²SCAN": {"guest_to_neighbours_A": {"Ta": [2.88, 2.88, 2.88]}, "largest_move_of_the_host_A": 0.04, "guest_Bader_charge_e": 1.11, "change_in_work_function_eV": -0.88}}, "notes_on_the_results": {"doubts": ["In r²SCAN, on the faces, the cell without the guest is magnetic, which may be an artefact.", "The clean Ir parts more easily within itself, so this isn't where the joint would break, and its own atoms may also gain by staying on the other face."]}}, "structure": {"about": "The lowest form at the interface, relaxed in r²SCAN, in Å, from the guest outwards. The interface is normal to z.", "cell": [[10.875, 0.0, 0.0], [-5.437, 9.418, 0.0], [-5.437, 3.139, 24.319]], "atoms": "Mg 0.00 0.00 0.00; Ir 1.33 -0.69 2.23; Ir -1.31 2.35 -0.03; Ir -1.32 0.76 -2.27; Ir -2.73 -0.08 -0.07; Ir 1.39 -2.36 -0.06; Ir -1.33 -2.41 -0.07; Ir 2.75 0.00 -0.14; Ir 1.43 2.38 -0.08; Ir 0.05 -1.60 -2.28; Ir 1.40 0.76 -2.31; Ir -1.38 -0.87 2.28; Ir 0.16 1.68 2.30; Ir -2.59 1.46 2.22; Ir 0.04 -3.12 2.22; Ir 2.82 1.60 2.04; Ir 0.04 3.10 -2.26; Ir -2.66 -1.61 -2.27; Ir 2.75 -1.60 -2.29; Ta -0.52 0.48 4.47; Ir 4.01 -0.81 2.07; Ir -4.00 2.28 -0.07; Ir -2.66 3.10 -2.26; Ir 0.04 4.68 -0.03; Ir -4.03 0.74 -2.30; Ir -2.64 -3.20 2.24; Ir -1.31 -0.81 -4.47; Ir 4.07 -2.39 -0.07; Ir -1.31 3.89 2.36; Ir 2.67 -3.21 2.26; Ir -1.30 -3.96 -2.28; Ir 0.04 1.53 -4.50; Ir 2.77 3.10 -2.30; Ir -4.13 -0.91 2.19; Ir 1.42 -3.95 -2.27; Ir 1.43 3.98 2.23; Ir 4.12 0.75 -2.32; Ir 1.42 -0.84 -4.50; Ta 1.73 -1.73 4.46; Ta 2.36 1.15 4.47; Ta -1.31 -2.40 4.47; Ir -2.69 4.67 -0.02; Ir 5.46 -0.09 -0.12; Ir -2.67 1.56 -4.51; Ir 0.06 -3.20 -4.48; Ir 2.77 1.53 -4.53; Ta -3.38 -0.11 4.46; Ta 0.31 3.35 4.51; Ta -2.59 2.76 4.50; Ir -3.98 3.74 2.26; Ir -5.37 1.43 2.05; N -0.04 -1.20 5.91; Ir -4.02 -0.80 -4.49; Ir -1.31 3.89 -4.51; Ir -2.68 -3.18 -4.47; Ir 1.39 3.88 -4.50; Ir 4.12 -3.97 -2.26; Ir 5.48 -1.63 -2.30; Ir 4.14 -0.83 -4.51; Ir 2.79 -3.19 -4.50; N 0.77 1.69 5.95; N -2.14 1.02 5.95; Ta 4.68 -0.98 4.46; Ir 5.34 -3.15 2.25; Ir -5.36 3.11 -2.29; N 2.91 -0.49 5.92; Ir 0.09 -0.08 -6.69; N -2.97 -1.89 5.91; Ta -4.19 -3.16 4.47; Ta 3.81 -3.86 4.51; Ir -6.71 2.33 -0.13; Ir -5.37 4.70 -0.08; N 2.06 -3.37 5.95; Ir -1.31 -2.39 -6.62; Ir -4.02 3.89 -4.50; Ir -5.39 1.54 -4.51; Ir -2.65 0.02 -6.69; Ir -1.29 2.32 -6.74; Ir 1.41 2.29 -6.73; N -1.31 3.89 5.97; Ir 6.85 -2.42 -0.08; Ir 1.45 -2.43 -6.69; Ir 2.80 -0.06 -6.73; Ta -0.46 0.50 7.34; Ta -5.52 2.10 4.46; N 1.60 4.60 5.96; Ta 1.63 -1.67 7.34; Ir 5.49 -3.18 -4.50; N -5.05 0.31 5.91; Ta -1.30 -2.39 7.33; Ta 2.46 1.22 7.34; N -4.24 3.20 5.95; Ir -6.63 3.85 2.18; Ta -3.39 -0.20 7.34; Ta -4.63 4.92 4.46; Ta 0.37 3.40 7.36; Ir -4.05 2.33 -6.72; Ir 0.00 -4.75 -6.69; Ir 4.10 2.30 -6.72; N 5.00 -2.64 5.95; Ir 6.84 -3.98 -2.27; Ta -2.56 2.69 7.35; Ir 4.16 -2.37 -6.72; Ir 5.49 -0.01 -6.73; Ta 4.56 -0.93 7.34; Ir 2.76 -4.76 -6.73; N -0.05 -1.19 8.77; N 0.79 1.70 8.78; Ir 0.07 -1.72 -8.83; Ir -6.77 3.88 -4.50; Ta -4.23 -3.11 7.34; Ir -1.19 0.75 -8.97; N -2.14 0.99 8.77; Ir 1.44 0.57 -9.04; N 2.89 -0.46 8.78; Ir -8.07 4.68 -0.05; Ir -2.58 -1.54 -8.83; Ta -5.50 1.97 7.34; Ta -1.72 5.58 7.36; N -2.97 -1.90 8.77; Ir 0.02 3.14 -9.02; N 2.04 -3.36 8.78; Ir 2.86 -1.71 -9.02; N -7.20 2.44 5.92; N -1.31 3.89 8.78; Ir -1.41 -3.92 -8.83; Ta -7.68 4.10 4.47; Ir 6.86 -2.34 -6.69; Ir 5.48 -4.72 -6.74; Ir 2.64 3.08 -9.02; Ir -2.62 3.11 -9.02; Ir -3.98 0.87 -9.02; Ir 1.36 -4.06 -8.97; Ta -4.66 4.86 7.34; Ir 4.13 0.75 -9.10; N -5.07 0.28 8.77; N -6.34 5.34 5.92; Ta -0.47 0.50 10.21; N -4.25 3.17 8.77; N 4.98 -2.62 8.78; Ta 1.63 -1.67 10.21; Ta -1.31 -2.39 10.21; Ta 2.46 1.22 10.21; Ir 4.12 -4.00 -9.02; Ta 0.36 3.40 10.20; Ir 5.63 -1.50 -9.04; Ta -3.39 -0.20 10.21; Ta -2.57 2.69 10.20; Ir -5.55 3.17 -9.04; Ta -0.08 -1.04 -11.23; Ta -7.59 4.13 7.34; Ta 0.81 1.78 -11.24; Ta -4.23 -3.11 10.21; Ta -2.25 0.95 -11.24; Ir 8.15 -4.76 -6.69; N -7.17 2.44 8.78; Ta 2.86 -0.37 -11.26; N -0.04 -1.20 11.63; N 0.76 1.69 11.60; Ta -1.72 5.58 10.20; Ta -5.50 1.96 10.21; N -2.14 1.02 11.59; Ta 2.06 -3.24 -11.24; Ir 6.79 -3.86 -8.97; Ta -0.75 -4.13 -11.23; N 2.91 -0.49 11.64; Ta -6.31 -0.94 10.21; N -6.33 5.34 8.77; Ta 3.80 2.41 -11.26; N -2.97 -1.89 11.63; Ta -4.66 4.86 10.21; N -1.31 3.89 11.58; Ta -4.19 3.11 -11.24; Ta 4.90 -2.64 -11.24; Ta 5.74 0.21 -11.26; N -5.06 0.31 11.64; N -4.24 3.20 11.60; N 5.00 -2.65 11.60; Ta 4.13 -5.53 -11.25; Ta -7.59 4.13 10.21; N -3.37 6.04 11.59; N -9.25 4.61 8.78; Ta 7.79 -2.00 -11.23; N -7.20 2.43 11.64; Ta 7.15 -4.88 -11.24; N -6.34 5.34 11.63; N -9.28 4.60 11.59"}, "run_times": ["relaxations with the learned potential PET-MAD, which propose the guest's sites, 3 runs (108 to 187 atoms): 93 to 316 s each on 16 vCPUs (AMD EPYC).", "r²SCAN relaxation, 3 runs (108 to 109 atoms): 135 to 488 s each on 8 vCPUs (AMD EPYC).", "r²SCAN single point, with a search for lower electronic states, in the DFT code, 2 runs (108 atoms): 302 to 564 s each on 16 vCPUs (AMD EPYC).", "PBEsol stresses of the perfect crystal, for its lattice, in the DFT code (1 atoms): 5 s on 16 vCPUs (AMD EPYC).", "PBEsol single point, with a search for lower electronic states, in the DFT code (108 atoms): 175 s on 16 vCPUs (AMD EPYC).", "PBEsol single point, with a search for lower electronic states, in the DFT code, 3 runs (108 to 187 atoms): 21 to 55 s each on one H200.", "RPBE stresses of the perfect crystal, for its lattice, in the DFT code (1 atoms): 5 s on 16 vCPUs (AMD EPYC).", "RPBE single point, with a search for lower electronic states, in the DFT code (108 atoms): 202 s on 16 vCPUs (AMD EPYC).", "RPBE single point, with a search for lower electronic states, in the DFT code, 3 runs (108 to 187 atoms): 22 to 76 s each on one H200.", "r²SCAN relaxation, 9 runs (187 atoms): 408 to 1,839 s each on 16 vCPUs (AMD EPYC, Intel Xeon, Intel Xeon 6975P-C).", "r²SCAN single point, with a search for lower electronic states, in the DFT code, 8 runs (187 atoms): 992 to 3,347 s each on 32 vCPUs (AMD EPYC, Intel Xeon).", "PBEsol single point, with a search for lower electronic states, in the DFT code, 4 runs (187 to 188 atoms): 50 to 78 s each on one H100.", "RPBE single point, with a search for lower electronic states, in the DFT code, 4 runs (187 to 188 atoms): 53 to 98 s each on one H100.", "r²SCAN relaxation (187 atoms): 54 s on one H200.", "r²SCAN relaxation, 3 runs (187 to 188 atoms): 1,192 to 1,932 s each on 32 vCPUs (AMD EPYC, Intel Xeon 6975P-C).", "r²SCAN relaxation (187 atoms): 81 s on one H100.", "r²SCAN single point, with a search for lower electronic states, in the DFT code (187 atoms): 296 s on one H200.", "r²SCAN single point, with a search for lower electronic states, in the DFT code, 3 runs (187 to 188 atoms): 154 to 376 s each on one H100."]}